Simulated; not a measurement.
{"formula": "VBO3", "space_group": "R-3c", "property": "surface energy and band edges", "of": {"face": "(1 0 -1 1)", "terminations": ["half a plane of BO, with O at 0.78 Å beneath it as cut", "half a plane of BO, with O at 0.78 Å beneath it as cut"]}, "method": {"name": "r²SCAN+U (U = 1 eV on V) on a slab, with HSE06 for the band edges that are marked so", "program": "dft", "known_error": "Magnets with a gap are untested, and on ten faces of other crystals ionisation energies were on average 0.8 eV too low in r²SCAN and 0.4 eV off in HSE06, and up to 1.7 and 1.1 too low. No slab in those tests had a U."}, "notes": ["The slab was started in the crystal's magnetic order, and no other was tried at the face.", "The band edges are the crystal's own, and leave out the face's states in the gap, which either side may hold.", "The moments are sizes, for each element's outermost atoms, however deep those lie. Each is within a sphere whose radius is about 0.4 of its atom's shortest bond, so a change in that bond at the face changes the value by that alone.", "The cut leaves half of one plane on each side, and a face that ends in a whole plane can have very different values.", "The cut breaks 12.9 V–O (2.03 Å) and 4.3 B–O (1.38 Å) bonds per nm², for the two new faces together.", "The slab's two sides end in the same planes, but their atoms may lie differently, so its energy and stress are their means, and any pair of numbers has one for each.", "The slab is bare and stoichiometric. A learned potential (PET-OMat) chose its cut and starting positions, from which r²SCAN+U relaxed it, with its middle held. A reconstruction may have been missed.", "The remaining notes are on the crystal's structure and ground state.", "The measured crystal that matches it was made under high pressure, and may be only metastable at normal pressure.", "In our tests on oxides, the gap in r²SCAN with a U missed measured ones by 0.5 eV on average, and was about as often too wide as too narrow.", "r²SCAN+U can choose the wrong magnetic order, or give one to a crystal that really has none."], "caution": "Some of these results are doubtful; see the notes after them.", "values": {"mean_surface_energy_J_per_m2": 1.61, "ionisation_energy_eV": [6.1, 6.52], "electron_affinity_eV": [4.97, 5.39], "ionisation_energy_hse06_eV": [7.15, 7.64], "electron_affinity_hse06_eV": [4.33, 4.82], "filled_surface_states_above_valence_top_eV": 0.81, "mean_tensile_surface_stress_averaged_over_directions_N_per_m": -0.6, "outer_atoms_move_out_from_slab_middle_A": [{"B": -0.42, "O": 0.12}, {"B": -0.17, "O": 0.15}], "moment_within_spheres_of_topmost_atoms_μB": [{"V": 1.45}, {"V": 1.46}], "their_moment_within_spheres_in_the_crystal_μB": [{"V": 1.61}, {"V": 1.61}]}, "structure": {"cell": {"a": 4.628, "c": 14.55}, "sites": [["V", "6b", 0, 0, 0], ["B", "6a", 0, 0, 0.25], ["O", "18e", 0.2976, 0, 0.25]], "relaxed_in": "r²SCAN+U (U = 1 eV on V)", "starting_structure": "a measured one from the Crystallography Open Database", "slab": {"atoms": 100, "thickness_A": 19.3, "surface_cell": {"a": 5.54, "b": 8.57, "gamma": 101.2}}}, "ground_state": {"method": "r²SCAN+U", "program": "dft", "energy_above_hull_meV_per_atom": 0, "magnetic_order": "ferromagnetic"}, "notes_on_the_results": {"notes": ["Relaxing forms new B–O bonds of 1.44 Å in place of severed ones.", "It moves O atoms by up to 1.3 Å, so the values are of a face that has rearranged, and may no longer end as it was cut.", "In HSE06 the crystal and the slab may have their open shells in different states, so its band edges are less sure.", "In the slab's middle, the orbitals that have a U started from the crystal's own filling. Near its faces they went on from a thinner slab's, which had started from that too. The free atoms were slightly shaken. Some or all of the outer V ions ended in another filling than the crystal's. The outer ions' other fillings weren't searched, and one may lie lower."]}, "run_times": {"this_property": ["The learned potential PET-OMat, first guess at the structure, which DFT may not use (10 atoms): 7 s on 4 vCPUs (Intel Xeon).", "The learned potential PET-OMat, screening and relaxations of candidate slabs, 3 runs (at most 96 atoms): from 1.8 min (1 face) to 5.2 min (13 faces) on 16 vCPUs (AMD EPYC), summing to 10 min.", "r²SCAN+U relaxation in a fixed cell, 10 runs (spin-polarised): from 15 s (10 atoms, 135 k-points, 5 steps) to 6.8 min (100 atoms, 12 k-points, cell with vacuum, 7 steps) on 16 vCPUs (AMD EPYC), summing to 21 min.", "r²SCAN+U single point, 2 runs (10 atoms, spin-polarised): 11 s (150 k-points) and 14 s (135 k-points) on 4 vCPUs (AMD EPYC).", "r²SCAN+U single point, 12 runs (spin-polarised): from 16 s (20 atoms, 84 k-points) to 6.2 min (100 atoms, 12 k-points, cell with vacuum) on 16 vCPUs (AMD EPYC), summing to 19 min.", "r²SCAN+U single point with band energies, 3 runs (spin-polarised, cell with vacuum): from 1.8 min (60 atoms, 15 k-points, bands at 29 k-points) to 6.5 min (100 atoms, 24 k-points, bands at 29 k-points) on 16 vCPUs (AMD EPYC), summing to 13 min.", "r²SCAN+U single point with band energies (10 atoms, 108 k-points, bands at 1 k-point, spin-polarised): 6 s on 4 vCPUs (AMD EPYC).", "HSE06 single point with band energies (10 atoms, 108 k-points, bands at 1 k-point, spin-polarised): 18 s on 16 vCPUs (Intel Xeon).", "HSE06 single point, 3 runs (6 k-points, spin-polarised, cell with vacuum): from 18 min (40 atoms) to 2.1 h (70 atoms) on 16 vCPUs (AMD EPYC), summing to 3.2 h.", "Together these used 69 vCPU-hours.", "These runs were for 3 cuts of its faces together."]}}